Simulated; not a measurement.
{"formula": "YBi2FeO6", "space_group": "R3", "property": "effective masses", "method": {"name": "r²SCAN+U without spin–orbit coupling or phonons, as the bare bands' conductivity masses, averaged over each edge's carriers at 300 K", "program": "The DFT code and BoltzTraP2 26.3.1"}, "notes": ["A carrier's mass is the harmonic mean over directions.", "The distance to the next band is the least at one k-point, among the states within 0.1 eV of the edge.", "The masses are averaged over magnetic domains.", "Spin–orbit coupling on its heavy atoms can change the masses markedly.", "The moments are held in their order, which a real crystal may have lost at 300 K. Another order, even of nearly the same energy, can halve or double a heavy mass.", "These masses can depend strongly on the U, and with the same U two codes differed by a quarter in one of our tests. Real carriers in such a crystal may hop as small polarons, which are left out.", "The remaining notes are on the crystal's structure and ground state.", "In our tests on oxides, the gap in r²SCAN with a U missed measured ones by 0.5 eV on average, and was about as often too wide as too narrow.", "r²SCAN+U can choose the wrong magnetic order, or give one to a crystal that really has none."], "caution": "Some of these results are doubtful; see the notes after them.", "values": {"electron_mass_mₑ": 29, "electron_masses_by_direction_mₑ": {"in the ab plane": 35, "along c": 22}, "electron_density_of_states_mass_mₑ": 16, "effective_density_of_conduction_states_at_300_K_per_cm3": 1.6e+21, "distance_to_the_next_conduction_band_of_its_spin_eV": 0.0, "hole_mass_mₑ": 3.2, "hole_masses_by_direction_mₑ": {"in the ab plane": 2.5, "along c": 7.8}, "hole_density_of_states_mass_mₑ": 5.9, "effective_density_of_valence_states_at_300_K_per_cm3": 3.6e+20, "distance_to_the_next_valence_band_of_its_spin_eV": 0.02}, "structure": {"cell": {"a": 5.824, "c": 14.546}, "sites": [["Y", "3a", 0, 0, 0], ["Bi", "3a", 0, 0, 0.218], ["Bi", "3a", 0, 0, 0.716], ["Fe", "3a", 0, 0, 0.5039], ["O", "9b", 0.0119, 0.4272, 0.7778], ["O", "9b", 0.05, 0.763, 0.6053]], "relaxed_in": "r²SCAN+U (U = 2.5 eV on Fe)", "starting_structure": "a calculated one from the Alexandria database"}, "ground_state": {"method": "r²SCAN+U", "program": "dft", "energy_above_hull_meV_per_atom": 87, "magnetic_order": "antiferromagnetic"}, "notes_on_the_results": {"notes": ["The magnetic cell is twice as large as the crystal's primitive cell. That folds the bands, so the next band can be the same one, brought from another wavevector."], "on_the_method": {"known_error": "We have no test on magnets or on bands as narrow as its electrons' and holes', whose masses depend strongly on the functional and the U, and whose real carriers often hop as small polarons."}}, "run_times": {"this_property": ["r²SCAN+U single point with band energies, 6 runs (20 atoms, 200 k-points, spin-polarised): from 81 s (bands at 1 k-point) to 4.5 min (bands at 271 k-points) on 16 vCPUs, summing to 16 min.", "BoltzTraP2, band interpolation and Boltzmann transport (20 atoms, 18 bands, 620 irreducible k-points): 17 s on 4 vCPUs (AMD EPYC).", "Together these used 4.3 vCPU-hours."]}}